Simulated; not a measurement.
{"formula": "Zn2(O2)F4", "space_group": "C2/m", "property": "effective masses", "method": {"name": "r²SCAN+rVV10 without spin–orbit coupling or phonons, as the bare bands' conductivity masses, averaged over each edge's carriers at 300 K", "program": "The DFT code and BoltzTraP2 26.3.1"}, "notes": ["The layers lie in the ab plane.", "A carrier's mass is the harmonic mean over directions.", "The distance to the next band is the least at one k-point, among the states within 0.1 eV of the edge.", "The masses are averaged over magnetic domains.", "The moments are held in their order, which a real crystal may have lost at 300 K. Another order, even of nearly the same energy, can halve or double a heavy mass.", "Values are capped at 50 mₑ. A heavier mass is only rough, and the interpolation's noise can make it far too light.", "The remaining notes are on the crystal's structure and ground state.", "Where the moments lie on non-metals, the gap in r²SCAN+rVV10 can be far narrower than a hybrid functional's.", "r²SCAN+rVV10 can choose the wrong magnetic order, or give one to a crystal that really has none."], "caution": "Some of these results are doubtful; see the notes after them.", "structure": {"cell": {"a": 5.416, "b": 3.12, "c": 12.095, "beta": 99.32}, "sites": [["Zn", "4i", 0.1059, 0, 0.3313], ["O", "4i", 0.0048, 0, 0.9509], ["F", "4i", 0.1986, 0, 0.5891], ["F", "4i", 0.41, 0, 0.2509]], "relaxed_in": "r²SCAN+rVV10", "starting_structure": "a calculated one from the Alexandria database"}, "values": {"electron_mass_mₑ": 7.3, "electron_masses_by_direction_mₑ": {"along a": 3.5, "along b": 7.9, "normal to the ab plane": "over 50"}, "electron_mass_within_layers_mₑ": 4.8, "electron_density_of_states_mass_mₑ": 7.7, "effective_density_of_conduction_states_at_300_K_per_cm3": 5.3e+20, "distance_to_the_next_conduction_band_of_its_spin_eV": 0.25, "hole_mass_mₑ": 14, "hole_masses_by_direction_mₑ": {"along a": 6.0, "along b": 18, "normal to the ab plane": "over 50"}, "hole_mass_within_layers_mₑ": 9.0, "hole_density_of_states_mass_mₑ": 14, "effective_density_of_valence_states_at_300_K_per_cm3": 1.3e+21, "distance_to_the_next_valence_band_of_its_spin_eV": 0.1}, "ground_state": {"method": "r²SCAN+rVV10", "program": "dft", "energy_above_hull_meV_per_atom": 71, "magnetic_order": "antiferromagnetic"}, "notes_on_the_results": {"notes": ["Electrons: 3.49 mₑ along a, 7.91 along b and over 100000 normal to the ab plane, with a harmonic mean of 7.26. Within the layers the mass runs from 3.49 mₑ along a to 7.91 along b, with a harmonic mean of 4.84. Their density-of-states mass, with all bands and valleys, is 7.68 mₑ. At the edge's own wavevector, the next band of its spin lies 0.35 eV higher. Among the states within 0.1 eV of the edge, that vertical distance falls to about 0.25 eV.", "Holes: 6.04 mₑ along a, 17.9 along b and 57000 normal to the ab plane, with a harmonic mean of 13.6. Within the layers the mass runs from 6.04 mₑ along a to 17.9 along b, with a harmonic mean of 9.04. Their density-of-states mass, with all bands and valleys, is 13.8 mₑ. At the edge's own wavevector, the next band of its spin lies 0.21 eV lower. Among the states within 0.1 eV of the edge, that vertical distance falls to about 0.10 eV.", "The gap of these bands, 2.82 eV, is well under HSE06's, 4.71, so their edges may be other states than the real ones, or have other shapes.", "The magnetic cell is twice as large as the crystal's primitive cell. That folds the bands, so the next band can be the same one, brought from another wavevector.", "The remaining notes are on the crystal's structure and ground state.", "In its magnetic order, a distortion strains the crystal by up to 0.2% and shifts atoms by up to 0.08 Å, which is averaged out in the structure that is given."], "on_the_method": {"known_error": "We have no test on magnets or on bands as narrow as its electrons' and holes', whose masses depend strongly on the functional, and whose real carriers often hop as small polarons."}}, "run_times": {"this_property": ["r²SCAN+rVV10 single point with band energies, 5 runs (16 atoms, 216 k-points, spin-polarised): from 15 s (bands at 301 k-points) to 65 s (bands at 320 k-points) on 16 vCPUs, summing to 2.7 min.", "BoltzTraP2, band interpolation and Boltzmann transport (16 atoms, 8 bands, 394 irreducible k-points): 5 s on 4 vCPUs (AMD EPYC).", "Together these used 43 vCPU-minutes."]}}